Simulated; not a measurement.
{"formula": "RbLiHgSe2", "space_group": "I-4m2", "property": "refractive index and optical absorption", "method": {"name": "r²SCAN+rVV10 by independent particles, moved to HSE06's gap, without excitons, local fields, phonons or spin–orbit coupling", "program": "dft", "known_error": "In our tests on 54 crystals with direct gaps over 1.2 eV, it missed the refractive index measured below the gap by 3% on average, while Abbe numbers were about a quarter too high, and absorption near the edge was often only half the measured."}, "notes": ["If p, d or f levels of Hg form a band edge, spin–orbit coupling mixes them, which can shrink the spread between polarisations.", "The onsets share the error of HSE06's gap. In our tests on 150 semiconductors to which it gave 1 to 4 eV, HSE06 missed the measured gap by 0.3 eV on average, and was up to about 1 eV too narrow in ionic ones.", "The remaining notes are on the crystal's structure and ground state.", "Without spin–orbit coupling, a narrow gap in r²SCAN+rVV10 of a compound of Sb, Te, Hg or Tl can be too wide as well as too narrow."], "caution": "Some of these results are doubtful; see the notes after them.", "structure": {"cell": {"a": 4.308, "c": 14.197}, "sites": [["Rb", "2a", 0, 0, 0], ["Li", "2c", 0, 0.5, 0.25], ["Hg", "2d", 0, 0.5, 0.75], ["Se", "4e", 0, 0, 0.3622]], "relaxed_in": "r²SCAN+rVV10", "starting_structure": "a calculated one from the Alexandria database"}, "values": {"refractive_index_at_long_wavelengths": 2.44, "electronic_permittivity": 5.96, "refractive_index_at_589_nm": 2.74, "refractive_index_at_589_nm_by_polarisation": {"across c": 2.76, "along c": 2.7}, "birefringence_at_long_wavelengths": 0.021, "birefringence_at_589_nm": 0.062, "abbe_number": null, "onset_of_direct_absorption_at_1_per_μm_eV": 1.66, "onset_above_band_gap_eV": 0.08, "onset_of_direct_absorption_at_10_per_μm_eV": 2.64, "direct_absorption_at_589_nm_per_μm": 5.5, "efficiency_of_an_ideal_solar_cell_0.5_μm_thick_by_direct_absorption_percent": 28.0}, "ground_state": {"method": "r²SCAN+rVV10", "program": "dft", "energy_above_hull_meV_per_atom": 0, "magnetic_order": "none"}, "notes_on_the_results": {"notes": ["Every transition is moved up by 0.46 eV, which makes the least direct gap 1.57 eV, as in HSE06. That is also its band gap.", "The transition across r²SCAN+rVV10's least direct gap, at Γ, is allowed: its Kane energy 2|p|²/m is 2.47 eV, as a mean over polarisations (0.00 across c and 7.4 along c).", "Some polarisation reaches 1 per μm at 1.59 eV, and at 1.77 eV all of them do, a spread of 0.18 eV. By axis, it is first reached at 1.77 eV across c and 1.59 eV along c.", "Up to 9 eV, the mean ε₂, smoothed by 0.1 eV, has peaks of 5.4 at 3.2 eV, 9.2 at 6.1 eV and 8.2 at 6.7 eV.", "Light of 589 nm lies above the direct gap, so the index there is the real part of a complex one, which we haven't tested and which can change fast with the wavelength. The mean index rises by 0.0371 from 656 to 486 nm, for an Abbe number of 46.9, which doesn't count, since the crystal absorbs at or near those wavelengths.", "Sunlight (AM1.5G) offers 26.4 mA/cm² above the band gap of 1.57 eV, of which a film 500 nm thick on a mirror, with no reflection at its front, absorbs 23.9. With only the radiative loss of a perfect absorber with that gap, a film's efficiency would be 28.0%.", "Spin–orbit coupling, which is left out, narrows the least direct gap by 0.07 eV, and may move the onsets by as much."]}, "run_times": {"this_property": ["HSE06 single point with band energies (5 atoms, 147 k-points, bands at 1 k-point): 15 s on 16 vCPUs (Intel Xeon).", "r²SCAN+rVV10 single point with independent-particle optics (5 atoms, 147 k-points, 57 bands, k·p interpolation between the k-points): 26 s on 4 vCPUs (Intel Xeon).", "r²SCAN+rVV10 single point with independent-particle optics (5 atoms, 147 k-points, 1 k-point for the optics, 9 empty bands): 18 s on 4 vCPUs (Intel Xeon).", "Together these used 6.9 vCPU-minutes."]}}